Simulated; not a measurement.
{"formula": "Mg2IrSi", "space_group": "P6_3/mmc", "property": "optical response and colour of a metal", "method": {"name": "r²SCAN", "program": "dft", "known_error": "In our tests on 21 metals, its reflectance near 633 nm missed the measured one by 4 percentage points in the median, but by 19 to 28 in copper, TiN and AuAl₂, and in an earlier test by 38 in VN."}, "notes": ["The spectrum is that of independent particles, without local fields or spin–orbit coupling. The free electrons' damping isn't calculated, but taken as 0.1 eV. The transitions between bands are smeared by 0.1 eV, and their lifetimes, which would smooth peaks and dips, are left out.", "The lowest plasmon is taken as the first energy at which ε₁ rises through zero with an ε₂ under 2, or under 5 if that zero is sharp. The strongest peak of energy loss can lie far higher. Over 8 eV ε₁ often grazes zero, so the plasmon can be many eV wide, and another zero could have counted. Its energy hasn't been tested against measurement."], "values": {"unscreened_plasma_energy_of_free_electrons_eV": 5.2, "least_unscreened_plasma_energy_over_polarisations_eV": 1.05, "polarisation_of_plasmon_and_onset": "across c", "lowest_plasmon_eV": 17.52, "interband_onset_eV": null, "reflectance_percent": {"450 nm": 51, "550 nm": 49, "633 nm": 48, "650 nm": 47}, "permittivity_at_633_nm": {"ε1": 3.2, "ε2": 13}, "dip_in_reflectance": {"wavelength_nm": 670, "reflectance_percent": 47}, "interband_ε2": {"0.5 eV": 1.4, "0.75 eV": 0.43, "1 eV": 6.2, "1.25 eV": 15, "1.5 eV": 16, "2 eV": 13, "3 eV": 8.9, "5 eV": 9.3}, "colour_CIELAB": {"L*": 75, "a*": 1, "b*": -2, "C*": 2}, "sunlight_absorbed_by_an_opaque_piece_percent": 48, "daylight_through_a_10_nm_film_percent": 30, "width_of_hyperbolic_range_eV": 0.61, "absorption_of_a_small_sphere_in_water_um2_per_um3": {"400 to 700 nm": 16, "700 to 1350 nm": 4.8}, "mean_interband_ε2_from_800_to_2500_nm": 8.1}, "structure": {"cell": {"a": 4.167, "c": 8.835}, "sites": [["Mg", "4f", "1/3", "2/3", 0.584], ["Ir", "2c", "1/3", "2/3", 0.25], ["Si", "2b", 0, 0, 0.25]], "relaxed_in": "r²SCAN", "starting_structure": "a calculated one from the Open Quantum Materials Database"}, "ground_state": {"method": "r²SCAN", "program": "dft", "energy_above_hull_meV_per_atom": 0, "magnetic_order": "none"}, "notes_on_the_results": {"notes": ["A reflectance is a flat surface's at normal incidence, and the colour is that of its mirror reflection in daylight. They and ε are means over polarisations. The film is free-standing, and the sunlight is AM1.5G. The sphere is far smaller than the wavelength, and a value for a range is a mean over photon energy. The dip is the lowest clear local minimum from 390 to 750 nm, and its place is only rough.", "The crystal is so anisotropic that the film is calculated from the whole tensor of ε, and not from its mean. The film's value is the daylight that passes through flat grains which are much wider than the wavelength, averaged over all their orientations, for unpolarised light that falls face on. A single crystal 10 nm thick would pass 24 to 36%, depending on its orientation. A film whose grains are far smaller than its thickness would pass 31%, by Bruggeman's effective medium. We haven't tested either model of the grains against a measured film, and grains of a size between them can give a value outside both.", "The free electrons' plasma energy is 5.20 eV (6.3 across c and 1.0 along c). The plasmon is given for light polarised across c, where the crystal conducts best. That polarisation's ε₁ first rises through zero at 3.69 eV, but with an ε₂ of 4.2 that is too damped to count as a plasmon. With such a loss a zero counts only if its width is under a fifth of its energy, and this one's width is 1.18 eV. The lowest zero that is sharp, or has little loss, is the plasmon at 17.52 eV.", "Up to 8 eV, the mean ε₂ of the transitions between bands has local peaks of 17 at 1.4 eV and 12 at 4.6 eV. For light polarised across c, the ε₂ of the transitions between bands is already over 1 at 0.3 eV, the lowest energy that is looked at, so no onset is given. But it falls under 1 higher up. Counting only energies below 5 eV, it stays there longest from 0.56 eV, and that stretch ends at 0.78 eV. A clear window, in which it stays under 1 just above the plasmon, is looked for only where the plasmon lies under 5 eV.", "At 633 nm, by axis, ε is −2.3 + 18i across c and 14 + 3.6i along c. Depending on the polarisation, it reflects 54% across c and 35% along c, a contrast of 20 points by the unrounded values.", "Between 0.5 and 5 eV, a small sphere of it in water absorbs with its most prominent peak at 3.39 eV, where its cross-section for each volume is 48 μm² per μm³ and ε is −1.8 + 5.1i for the polarisation that absorbs most. The sphere's plasmon needs ε₁ near −3.5 and a small ε₂.", "From 0.35 eV to 0.96 eV the crystal is hyperbolic: ε₁ is negative for one polarisation and positive for another, and in both larger in size than ε₂. The loss matters least at 0.68 eV, where ε is −63 + 13i across c and 9.1 + 0.40i along c. Its lower end is set by the positive ε₁, and just beyond it ε is 2.3 + 2.6i along c. Its upper end is set by the negative ε₁, and just beyond it ε is −11 + 12i across c."]}, "run_times": {"this_property": ["r²SCAN single point with independent-particle optics (8 atoms, 605 k-points, 50 empty bands): 12 min on 4 vCPUs (AMD EPYC)."]}}